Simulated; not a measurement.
{"formula": "Cr5Si3B", "space_group": "P6_3/mcm", "property": "surface energy and work function", "of": {"face": "(0 0 0 1)", "terminations": ["Cr3Si3, with Cr2B at 1.18 Å beneath it as cut", "Cr2B, with Cr3Si3 at 1.18 Å beneath it as cut"]}, "method": {"name": "r²SCAN on a slab", "program": "dft", "known_error": "In our r²SCAN tests on four faces of Fe and Ni, work functions were 0.25 to 1.0 eV too low, and Fe's mean surface energy matched measurement; other magnets' are untested."}, "notes": ["The slab was started in the crystal's magnetic order, and no other was tried at the face.", "The surface stress is rough: in our test on one face of a metal, it went from 0.8 to 1.9 N/m with the mesh and the thickness.", "The moments are sizes, for each element's outermost atoms, however deep those lie. Each is within a sphere whose radius is about 0.4 of its atom's shortest bond, so a change in that bond at the face changes the value by that alone.", "The slab's two sides differ, so its energy and stress are their means, and any pair of numbers is in the order of the terminations.", "The slab is bare and stoichiometric. A learned potential (PET-OMat) chose its cut and starting positions, from which r²SCAN relaxed it, with its middle held. A reconstruction may have been missed, and no other thickness was tried.", "The remaining notes are on the crystal's structure and ground state.", "r²SCAN puts the magnetic metals Cr, Fe and Co too low in energy beside many of their compounds, so one that has been made can seem unstable, most of all where that element is among its competing phases.", "r²SCAN can give a metal moments that are too large, or that the real one lacks, and can choose the wrong order."], "values": {"mean_surface_energy_J_per_m2": 2.24, "work_function_eV": [4.71, 3.48], "mean_tensile_surface_stress_averaged_over_directions_N_per_m": 0.2, "outer_atoms_move_out_from_slab_middle_A": [{"Cr": -0.12, "Si": 0.0}, {"Cr": 0.23, "B": -0.37}], "moment_within_spheres_of_topmost_atoms_μB": [{"Cr": 2.21}, {"Cr": 3.55}], "their_moment_within_spheres_in_the_crystal_μB": [{"Cr": 1.18}, {"Cr": 0.78}]}, "structure": {"cell": {"a": 6.982, "c": 4.711}, "sites": [["Cr", "4d", "1/3", "2/3", 0], ["Cr", "6g", 0.2469, 0, 0.25], ["Si", "6g", 0.5986, 0, 0.25], ["B", "2b", 0, 0, 0]], "relaxed_in": "r²SCAN", "starting_structure": "a calculated one from the Materials Project", "slab": {"atoms": 54, "thickness_A": 14.1, "surface_cell": {"a": 6.98, "b": 6.98, "gamma": 120.0}}}, "ground_state": {"method": "r²SCAN", "program": "dft", "energy_above_hull_meV_per_atom": 35, "magnetic_order": "ferromagnetic"}, "notes_on_the_results": {"notes": ["The cut breaks 33.2 Cr–Cr (2.36 to 2.93 Å), 28.4 Cr–Si (2.43 to 2.59 Å) and 7.1 Cr–B (2.09 Å) bonds per nm², besides 2.4 B–B (2.36 Å) contacts, for the two new faces together.", "Another cut of this face gives 2.25 J/m², as the mean of its two sides."]}, "run_times": {"this_property": ["The learned potential PET-OMat, first guess at the structure, which DFT may not use (18 atoms): 10 s on 4 vCPUs (AMD EPYC).", "The learned potential PET-OMat, screening and relaxations of candidate slabs, 4 runs: from 40 s (at most 96 atoms, 1 face) to 3.0 min (at most 96 atoms, 9 faces) on 16 vCPUs (AMD EPYC), summing to 6.0 min.", "r²SCAN relaxation in a fixed cell, 4 runs (spin-polarised, cell with vacuum): from 89 s (36 atoms, 48 k-points, 5 steps) to 19 min (54 atoms, 30 k-points, 16 steps) on 16 vCPUs (AMD EPYC), summing to 24 min.", "r²SCAN single point, 7 runs (spin-polarised): from 21 s (18 atoms, 896 k-points) to 7.5 min (54 atoms, 56 k-points, cell with vacuum) on 16 vCPUs (AMD EPYC), summing to 15 min.", "Together these used 12 vCPU-hours.", "These runs were for 4 cuts of its faces together."]}}